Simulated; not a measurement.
{"formula": "Cd4OS3", "space_group": "Pmn2_1", "property": "point defect", "of": {"defect": "interstitial H"}, "method": {"name": "r²SCAN supercell at one k-point, searched from several starting structures in PBEsol, corrected for its size, and set against HSE06's band edges", "program": "VASP 6.6.1, with our DFT code for the band edges and the permittivity, and pydefect 0.10.1 for the correction", "known_error": "Hydrogen's levels were 0.07 eV from measured ones on average in eight semiconductors; formation energies were 0.5 eV off for Schottky and Frenkel pairs, nearly all in halides, and a like calculation of neutral oxygen vacancies was 0.8 eV off."}, "notes": ["Charges from +1 to −1 were calculated, in a supercell of 48 atoms whose images lie 9.5 Å apart. There, at one mean-value k-point, away from Γ, VASP relaxed eleven defect structures with PBEsol, and then, with r²SCAN, the best at each charge that the defect held. A relaxation stops, often at its first step in the second functional, once it is predicted to gain under 4 meV more in the first or 8 meV in the second, and that gain is counted. One that runs out of steps may have up to 50 meV left. The size correction (after Kumagai and Oba) uses a static permittivity of 9.5 to 10.3 by axis.", "Only its likeliest places were calculated, so a lower one may have been missed. Only the nearest neighbours are listed, so longer bonds may be left out.", "The remaining notes are on the crystal's structure and ground state.", "The gap of an oxide of Zn, Cd, In or tetravalent Sn in r²SCAN is often half the real one."], "caution": "Some of these results are doubtful; see the notes after them.", "structure": {"cell": {"a": 8.03, "b": 6.96, "c": 6.507}, "sites": [["Cd", "2a", 0, 0.1262, 0], ["Cd", "2a", 0, 0.8214, 0.4485], ["Cd", "4b", 0.2285, 0.6793, 0.0023], ["O", "2a", 0, 0.8263, 0.1096], ["S", "2a", 0, 0.1543, 0.6091], ["S", "4b", 0.2465, 0.3294, 0.1117]], "relaxed_in": "r²SCAN", "starting_structure": "a calculated one from the Alexandria database"}, "values": {"host_band_gap_eV": 1.77, "stable_charges": [1, 0], "transition_levels": [{"charges": "+1/0", "above_valence_band_eV": 1.75, "below_conduction_band_eV": 0.02, "kind": "shallow donor"}], "formation_energy_with_fermi_level_at_valence_band_top_eV": {"+1": -0.74, "0": 1.0}, "formation_energy_with_fermi_level_in_mid_gap_eV": 0.14, "growth_for_these_energies": {"favours_the_defect": "most", "chemical_potentials_from_elements_at_0_K_eV": {"H": -0.71}, "in_equilibrium_with": ["H₂ gas at 1000 K and 1 bar"]}}, "ground_state": {"method": "r²SCAN", "program": "our DFT code", "energy_above_hull_meV_per_atom": 37, "magnetic_order": "none"}, "notes_on_the_results": {"notes": ["Aligned by the mean electrostatic potential, HSE06's valence-band top lies 0.43 eV below r²SCAN's, and its conduction-band bottom 0.21 eV above r²SCAN's, whose gap is 1.13 eV with the supercell's settings. Unless it is said below, a deep level stays put while those edges move, so its depth changes by that edge's shift.", "The level (+1/0) is shallow: no deeper state of its electron was found by a search that began in PBEsol, and a hydrogen-like model with a calculated band mass of 0.15 free-electron masses binds it by roughly 0.022 eV.", "At a charge of +1, it has 1 O at 0.97 Å, and one Cd atom has moved 1.0 Å away from it.", "With the Fermi level at the valence-band top, the formation energy is 4.08 eV at a charge of −1. By these runs that charge is never stable, and in a larger cell the defect may not keep it.", "H₂ is taken as no richer than at 1000 K and 1 bar, and all else is at 0 K. Steam and hydrogen's other gaseous compounds are counted only as solids at 0 K, so in a crystal that hydrogen reduces easily the true formation energy is higher. With the Fermi level less than 0.74 eV above the valence-band top its energy is below zero, so it would form until it had pushed the Fermi level back."]}, "run_times": {"this_property": ["Our DFT code, r²SCAN single point (16 atoms, 36 k-points): 18 s on 4 vCPUs (AMD EPYC).", "Our DFT code, HSE06 single point (16 atoms, 54 k-points): 3.5 min on 16 vCPUs (AMD EPYC).", "Our DFT code, r²SCAN single point with band energies (16 atoms, 54 k-points, bands at 4 k-points): 21 s on 4 vCPUs (AMD EPYC).", "Our DFT code, r²SCAN DFPT Γ-point phonons, permittivity and Born charges with their ground state (16 atoms, 72 k-points, 336-point k-mesh for the density and further k-points of its own for the field's response): 6.7 min on 16 vCPUs (AMD EPYC).", "pydefect, finite-size charge corrections, 12 runs: 2 to 3 s each on 4 vCPUs (AMD EPYC), summing to 25 s.", "Its runs, timed or not, include those on the perfect crystal, and any on an element, but not those behind its hull of competing phases."]}}